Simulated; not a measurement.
{"formula": "CaCr2(P2O7)2", "space_group": "P1", "property": "altermagnetism and spin splitting", "method": {"name": "r²SCAN+U (U = 1 eV on Cr)", "program": "dft", "known_error": "Its classing of a given order agreed with a second analysis for all 137 antiferromagnets in our tests, so it is as sure as the calculated order and structure."}, "notes": ["The remaining notes are on the crystal's structure and ground state.", "In our tests on oxides, the gap in r²SCAN with a U missed measured ones by 0.5 eV on average, and was about as often too wide as too narrow.", "r²SCAN+U can choose the wrong magnetic order, or give one to a crystal that really has none."], "values": {"is_altermagnet": false, "largest_spin_moment_within_a_sphere_μB": 2.43}, "structure": {"cell": {"a": 6.276, "b": 6.311, "c": 6.923, "alpha": 65.06, "beta": 86.52, "gamma": 82.13}, "sites": [["Ca", "1a", -0.0132, -0.0024, 0.007], ["Cr", "1a", 0.5365, 0.5625, 0.1254], ["Cr", "1a", 0.8247, 0.7178, 0.7015], ["P", "1a", 0.0526, 0.4327, 0.1634], ["P", "1a", 0.3067, 0.8494, 0.6784], ["P", "1a", 0.5683, 0.9853, 0.2702], ["P", "1a", 0.7821, 0.2998, 0.5644], ["O", "1a", 0.1252, 0.2426, 0.0958], ["O", "1a", 0.1362, 0.7017, 0.675], ["O", "1a", 0.2184, 0.5948, 0.1492], ["O", "1a", 0.2342, 0.033, 0.7561], ["O", "1a", 0.3848, 0.9749, 0.4373], ["O", "1a", 0.513, 0.6886, 0.7988], ["O", "1a", 0.5148, 0.8768, 0.1243], ["O", "1a", 0.5833, 0.4259, 0.4327], ["O", "1a", 0.5988, 0.241, 0.1379], ["O", "1a", 0.7781, 0.8514, 0.3924], ["O", "1a", 0.7819, 0.0361, 0.6988], ["O", "1a", 0.8392, 0.3957, 0.7204], ["O", "1a", 0.8515, 0.6028, 0.0351], ["O", "1a", 0.9791, 0.325, 0.4032]], "relaxed_in": "r²SCAN+U (U = 1 eV on Cr)", "starting_structure": "a calculated one from the Alexandria database"}, "ground_state": {"method": "r²SCAN+U", "program": "dft", "energy_above_hull_meV_per_atom": 19, "magnetic_order": "antiferromagnetic"}, "notes_on_the_results": {"notes": ["In the calculated order, spins are parallel out to 5.24 Å, and opposed in all of the Cr1–Cr2 pairs at 5.28 Å and in none at 6.06 Å. An element's sites are numbered as they come in the structure. The real crystal's pattern can be another.", "It isn't an altermagnet, since a translation takes one spin's atoms to the other's, which makes the two spins' bands the same at every k-point. None of the orders that were searched is one."]}}